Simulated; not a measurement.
{"formula": "TiNbCrMn", "space_group": "F-43m", "property": "Bader charges", "method": {"name": "r²SCAN, with Bader's analysis of the density", "program": "our DFT code", "known_error": "In our tests on over 100 crystals, our DFT code's and VASP's mean charges of an element differed by 0.01 e in the median, and by about 0.3 e at most, in perchlorates, where our DFT code's match a calculation with all the electrons."}, "notes": ["A Bader charge is not an oxidation state: in a salt it's usually smaller, and in an alloy it also counts how the atoms share the space.", "Our own script averages the atoms' charges, and gives any maximum of the density on a bond between two like atoms of a non-metal or metalloid to those atoms.", "Electrons between the atoms, as in an electride, count as an atom's unless the density has a maximum there.", "The remaining notes are on the crystal's structure and ground state.", "r²SCAN puts the magnetic metals Cr, Fe and Co too low in energy beside many of their compounds, so one that has been made can seem unstable, most of all where that element is among its competing phases.", "r²SCAN can give a metal moments that are too large, or that the real one lacks, and can choose the wrong order."], "structure": {"cell": {"a": 6.118}, "sites": [["Ti", "4a", 0, 0, 0], ["Nb", "4b", 0.5, 0.5, 0.5], ["Cr", "4c", 0.25, 0.25, 0.25], ["Mn", "4d", 0.75, 0.75, 0.75]], "relaxed_in": "r²SCAN", "starting_structure": "a calculated one from the Alexandria database"}, "values": {"mean_charges_e": {"Ti": 1.16, "Nb": 0.31, "Cr": -0.46, "Mn": -1.01}, "mean_basin_volumes_Å3": {"Ti": 10.3, "Nb": 16.1, "Cr": 14.8, "Mn": 16.2}}, "ground_state": {"method": "r²SCAN", "program": "our DFT code", "energy_above_hull_meV_per_atom": 100, "magnetic_order": "ferrimagnetic"}, "run_times": {"this_property": ["Our DFT code, r²SCAN single point with Bader charges (4 atoms, 15×15×15 k-mesh, spin-polarised): 35 s on 4 vCPUs (AMD EPYC)."]}}